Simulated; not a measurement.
{"formula": "InGa3N4", "space_group": "P-43m", "property": "point defect", "of": {"defect": "In on Ga's site"}, "method": {"name": "HSE06 supercell at one k-point, with the atoms held where r²SCAN left them after a search in PBEsol, and corrected for its size", "program": "VASP 6.6.1, with our DFT code for the band gap and the permittivities, and pydefect 0.10.1 for the correction", "known_error": "This sort of defect wasn't checked systematically, but donors' levels deeper than 0.1 eV were 0.3 eV from measured ones on average, and anion vacancies' 0.5 eV."}, "notes": ["VASP then ran HSE06 on one of the defect's structures and on the perfect cell, with the atoms held. Those are the states that were stable in r²SCAN or might become so, and the hybrid hasn't tested any other charge. The valence-band top is the perfect cell's highest level, moved by r²SCAN's step from its k-point to the true top, and the gap of 2.1 eV is HSE06's by our DFT code.", "An electron that might trap itself beside it wasn't sought. Only the nearest neighbours are listed, so longer bonds may be left out.", "The remaining notes are on the crystal's structure and ground state.", "The gap in r²SCAN is typically 20 to 30% too narrow, by our tests."], "values": {"host_band_gap_eV": 2.14, "stable_charges": [0], "transition_levels": []}, "structure": {"cell": {"a": 4.623}, "sites": [["In", "1a", 0, 0, 0], ["Ga", "3c", 0, 0.5, 0.5], ["N", "4e", 0.2645, 0.2645, 0.2645]], "relaxed_in": "r²SCAN", "starting_structure": "a calculated one from the Alexandria database"}, "ground_state": {"method": "r²SCAN", "program": "our DFT code", "energy_above_hull_meV_per_atom": 55, "magnetic_order": "none"}, "notes_on_the_results": {"notes": ["Charges from +2 to −2 were calculated, in a supercell of 72 atoms whose images lie 10.3 Å apart. There, at one mean-value k-point, away from Γ, VASP relaxed 14 defect structures with PBEsol, and then, with r²SCAN, the best at each charge that the defect held. A relaxation stops, often at its first step in the second functional, once it is predicted to gain under 4 meV more in the first or 8 meV in the second, and that gain is counted. One that runs out of steps may have up to 50 meV left. The size correction (after Kumagai and Oba) uses a static permittivity of 11.0.", "The defect is neutral at every Fermi level, with no level found in the gap. No positive state was found to be stable in the gap. No negative state was found to be stable in the gap.", "Counting from the valence-band top, the study from r²SCAN's energies, in the same gap, has no level in the gap.", "At a charge of 0, it has 4 N at 2.14 Å, where Ga had 4 N at 1.97 Å."]}, "run_times": {"this_property": ["Our DFT code, r²SCAN single point (8 atoms, 5×5×5 k-mesh): 5 s on 4 vCPUs (Intel Xeon Platinum 8375C).", "Our DFT code, HSE06 single point (8 atoms, 128 k-points): 11 s on 16 vCPUs (AMD EPYC).", "Our DFT code, r²SCAN single point with band energies (8 atoms, 256 k-points, bands at 4 k-points): 3 s on 4 vCPUs (Intel Xeon 6975P-C).", "Our DFT code, r²SCAN DFPT Γ-point phonons, permittivity and Born charges with their ground state (8 atoms, 256 k-points, further k-points of its own for the field's response): 55 s on 4 vCPUs (Intel Xeon 6975P-C).", "pydefect, finite-size charge corrections, 12 runs: 2 to 3 s each on 4 vCPUs (AMD EPYC), summing to 25 s.", "Its runs, timed or not, include those on the perfect crystal, and the semilocal search for the defect's structures."]}}